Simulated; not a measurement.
{"formula": "Eu2MnH6", "space_group": "Fm-3m", "property": "band gap", "method": {"name": "HSE06, without phonons or spin–orbit coupling", "program": "our DFT code", "known_error": "In our tests on three rock-salt chalcogenides of divalent europium, HSE06's gap was 1 to 1.5 eV narrower than the measured one, and we have no test on its other compounds."}, "notes": ["Whether the gap is direct is judged in the zone of the magnetic cell, which is twice as large as the crystal's primitive cell and folds its bands.", "With divalent europium this gap depends on the code: VASP's is usually about 0.3 eV narrower than our DFT code's.", "HSE06 can hold up moments and open a false gap in a compound that is really a metal, as many with one d electron or a mixed valence are.", "HSE06 with spin–orbit coupling isn't set up here for magnets.", "The remaining notes are on the crystal's structure and ground state.", "r²SCAN can make the volume of a compound of divalent Eu 5% too small.", "r²SCAN puts europium's filled 4f states too high, so the real gap may be much wider than r²SCAN's.", "r²SCAN can choose the wrong magnetic order, or give one to a crystal that really has none."], "caution": "The crystal's structure or ground state is in some doubt; see the notes after the results.", "values": {"band_gap_eV": 1.96, "gap_type": "indirect, but nearly direct", "least_direct_gap_eV": 1.97, "band_gap_with_spin_orbit_eV": null}, "structure": {"cell": {"a": 7.296}, "sites": [["Eu", "8c", 0.25, 0.25, 0.25], ["Mn", "4a", 0, 0, 0], ["H", "24e", 0.2288, 0, 0]], "relaxed_in": "r²SCAN", "starting_structure": "a calculated one, made by putting other elements into a structure from the Materials Project or the Crystallography Open Database and relaxing it with the learned potential PET-OMat"}, "ground_state": {"method": "r²SCAN", "program": "our DFT code", "energy_above_hull_meV_per_atom": 0, "band_gap_eV": 0.18, "magnetic_order": "antiferromagnetic"}, "notes_on_the_results": {"notes": ["The remaining notes are on the crystal's structure and ground state.", "In its magnetic order, a distortion strains the crystal by up to 0.3% and shifts atoms by up to 0.02 Å, which is averaged out in the structure that is given."]}, "run_times": {"this_property": ["Our DFT code, HSE06 single point with band energies (18 atoms, 32 k-points, bands at 4 k-points, spin-polarised): 12 s on 16 vCPUs (AMD EPYC 9R45)."]}}